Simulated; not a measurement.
{"property": "capture of carriers at a defect's level", "host": "α-Al₂O₃", "formula": "Al2O3", "space_group": "R-3c", "defect": "P on a site of Al", "symbol": "P_Al", "level": "(+2/+1)", "series": ["Capture at the levels of P_Al in α-Al₂O₃", "Capture at the (+2/+1) level of P_Al in α-Al₂O₃, alone and with a neighbouring defect", "Capture at the (+2/+1) level of defects on a site of Al in α-Al₂O₃", "Capture at the (+2/+1) level of P on a cation's site, in several hosts"], "method": "Every value is calculated by DFT, and not measured, in our plane-wave PAW DFT code. Each is under its method's name: the screened hybrid HSE06; DD-r²SCAN, which is r²SCAN with a share of 1/ε∞ = 0.322 of unscreened exact exchange; the middle-range hybrid HISS; or plain r²SCAN, whose gap is too narrow. The cell has 190 sites, on r²SCAN's lattice, with one mean-value k-point and smooth cutoffs centred on 510 eV (HSE06 and HISS) and 540 eV (DD-r²SCAN and r²SCAN). Each charge's start came from a search of many sites, shapes and spins in r²SCAN and HSE06. HSE06 relaxed those starts. To find two states that a downhill path joins, one charge's structure is then given the other charge and relaxed. Each method relaxed both states at those spins, and followed each along the line through the minima, with closed shells kept unpolarised. Lower electronic states were searched for at both minima's structures, and not at the other points. The points take a looser SCF tolerance than the default, which moved a test's energy by under 0.2 meV. Where the carrier leaves its orbital on the defect, the difference of the two curves is extended as a straight line. Levels have Kumagai and Oba's correction (Phys. Rev. B 89, 195205), and count from that method's own band edges. The ions beyond the cell are added, as a second vibration that a point charge displaces, to the relaxation energies, Huang–Rhys factors, light, barriers and cross-sections. Cross-sections follow Alkauskas, Yan and Van de Walle (Phys. Rev. B 90, 075202), on each method's anharmonic curves. All take HSE06's electron–phonon coupling with the bands within 26 meV of the edge, uncorrected for the cell's charge, and a point charge's Sommerfeld factor at HSE06's harmonic mean mass. That analysis is by our own code. There is no spin–orbit coupling, dispersion term, vibrational entropy or narrowing of the gap by vibrations.", "lab_check": {"result": "This kind missed most of the marks that were set before it was compared with measurements. Only its levels passed. The figures are HSE06's, mostly for Si, Ge and GaN, and no gate oxide or silicon nitride was checked.", "levels": "Passed in HSE06 and DD-r²SCAN, and missed in the other two. 55 of 57 were found, and missed by 0.13 eV on average (10% of the gap), and by up to 0.67. DD-r²SCAN's missed by 0.13, HISS's by 0.18 and r²SCAN's by 0.28. Differences within a host missed by 0.14 eV, which is 90% of their mean size, though those over 0.2 eV had the right sign in 93% of pairs. The only three in oxides (Ga₂O₃ and ZnO) were all about 0.4 eV too shallow (34 to 71% of their depth). HSE06's gaps of GaN and AlN are 8% too narrow, and the other hybrids' 5 to 16% too wide. Oxides' gaps may be further off.", "relaxation_energies": "Missed. 20 were too large by 0.17 eV on average (53% of the measured mean), as an offset and not a factor, and the other hybrids' were larger still. In GaN about 0.07 eV of that comes from how the measured ones are defined. Changes within a host were good to 28%, and those over 0.1 eV had the right sign in 96% of pairs. Ten phonon energies were 37% too low, largely as they leave out the ions beyond the cell.", "light": "Missed. All 16 energies were too low, by 0.45 eV on average (17%; DD-r²SCAN's missed by 12% and HISS's by 11%) and by up to 1.3 in ZnO, though changes over 0.2 eV within a host all had the right sign. Ten widths in GaN were within 11% on average, but their order was unreliable.", "cross_sections": "Missed badly. 30 of 44 got a value. The 16 that release under three times their relaxation energy were off by a median factor of 10, and by up to 10⁵. The other 14 were off by a median factor of about 6,000, and by up to 10¹⁰ or more, nearly all too low, as were all 7 at attractive centres.", "barriers": "Missed. The cross-sections' own had a value for only 11, which missed by 0.02 eV on average, or as much as their size. Of the 16 classical barriers on the curves, 8 were under 0.1 eV, and the rest were 0.12 to 2.3 eV. So a high barrier or a small cross-section here doesn't show that the real capture is slow."}, "known_error": "A random sample, of 69 levels of 25 defects, was repeated in HSE06 in a cell about twice as large, at one k-point. In gaps over 2 eV the levels moved by 0.3% of the gap on average, the relaxation energies by 1.5% of their mean and the barriers by 5% of theirs. In narrower gaps those were 1.3%, 7% and 27%, the last mostly in a few cases. Cross-sections typically moved under twofold, but at worst by over 10⁵ (in Ge). By the later, fuller set of those repeats, about one in nine distances between the minima, and one in seven Huang–Rhys factors, moved by 10% or more. Searching 26 crossings in all coordinates changed their barriers by about 20% of their mean, and lowered 5 by over 0.1 eV. In a small cell, VASP's HSE06 repeated 172 sums of the two relaxation energies to 0.3% of their mean in the wider gaps, and to 0.5% in the narrower. In one more it ended in another electronic state, and was 55% higher. A barrier that rests on an extended curve is rough. Searching 47 defects again, with three times the random moves, found a state that was over 0.1 eV lower at 5 of their 154 stable charges (3%), all in oxides.", "definitions": "Q is the mass-weighted distance along the straight line from the higher charge's minimum (x = 0) to the lower's (x = 1). A charge's relaxation energy is its energy at the other's structure above its own minimum. Its phonon energy is from the cell's curvature along Q about that minimum, and its Huang–Rhys factor counts the phonons in its relaxation. A barrier on the curves is the least classical energy at which the two states meet, with the carrier at its band's edge. Tunnelling or a crossing off the line can make a real activation energy far lower, and a repulsive centre's field adds to it. Marcus's is (released − λ)²/4λ, for the mean relaxation energy λ, where the two are within twofold. A capture is inverted if it releases more than the final charge's relaxation energy. Light's energies are vertical ones, between the level and that band's edge. They're given where they lie in the gap and both charges keep the carrier on the defect, and don't show that it glows. A width is at half height, for a Gaussian. It takes one vibration along the line for all those in the cell, and so is narrower than they would give wherever soft and stiff ones both take part. A cross-section is for direct capture by many phonons alone, into one final structure, and is the coefficient over √(3kT/m), with the density-of-states mass. It leaves out capture through excited or hydrogen-like states, other vibrations, Auger capture and light, so a real one can be far larger. The carrier is taken to be in its band, though many oxides trap holes by themselves. A host's atom between the sites, with an empty site beside it, has sometimes just swung aside by about 1 Å, with its bonds whole. A small v is a vacancy.", "notes_with_values_in_HSE06_unless_they_name_another_method": ["Some of these results are doubtful; see the notes after them."], "band_gap_eV": {"HSE06": 8.11, "DD-r²SCAN": 10.15, "HISS": 9.45, "r²SCAN": 7.15}, "level_above_valence_band_eV": {"HSE06": 5.14, "DD-r²SCAN": 6.1, "HISS": 5.82, "r²SCAN": 4.14}, "distance_between_the_minima_u½Å": {"HSE06": 3.12, "DD-r²SCAN": 3.46, "HISS": 3.44, "r²SCAN": 3.01}, "longest_move_of_an_atom_Å": {"HSE06": 0.33, "DD-r²SCAN": 0.38, "HISS": 0.37, "r²SCAN": 0.32}, "part_of_each_relaxation_energy_from_ions_beyond_the_cell_eV": 0.39, "states": [{"charge": 2, "net_spin_μB": 0, "structure_in_HSE06": "One P lies on a 6-fold site of Al, with 6 O at 1.68 to 1.79 Å.", "relaxation_energy_eV": {"HSE06": 2.8, "DD-r²SCAN": 3.05, "HISS": 3.14, "r²SCAN": 2.54}, "phonon_energy_meV": {"HSE06": 61, "DD-r²SCAN": 60, "HISS": 61, "r²SCAN": 59}, "Huang_Rhys_factor": {"HSE06": 43.0, "DD-r²SCAN": 48.0, "HISS": 49.0, "r²SCAN": 40.0}}, {"charge": 1, "net_spin_μB": 1, "structure_in_HSE06": "One P lies on a 6-fold site of Al, with 3 O at 1.63 Å.", "relaxation_is_a_rough_one_from_an_extended_curve_in": "HSE06, HISS and r²SCAN", "relaxation_energy_eV": {"HSE06": 2.87, "DD-r²SCAN": 3.26, "HISS": 3.39, "r²SCAN": 2.8}, "phonon_energy_meV": {"HSE06": 45, "DD-r²SCAN": 43, "HISS": 44, "r²SCAN": 46}, "Huang_Rhys_factor": {"HSE06": 59.0, "DD-r²SCAN": 70.0, "HISS": 73.0, "r²SCAN": 56.0}}], "electron_capture": {"reaction": "P_Al(+2) + e⁻ → P_Al(+1)", "centre": "attractive", "energy_released_eV": {"HSE06": 2.97, "DD-r²SCAN": 4.05, "HISS": 3.62, "r²SCAN": 3.01}, "barrier_rests_on_an_extended_curve_in": "HSE06, DD-r²SCAN, HISS and r²SCAN", "barrier_on_the_curves_eV": {"HSE06": 0.0, "DD-r²SCAN": 0.04, "HISS": 0.01, "r²SCAN": 0.01}, "Marcus's_barrier_eV": {"HSE06": 0.0, "DD-r²SCAN": 0.06, "HISS": 0.01, "r²SCAN": 0.01}, "emitted_light_eV": {"DD-r²SCAN": 0.79}, "absorbed_light_that_frees_the_carrier_eV": {"HSE06": 5.77, "DD-r²SCAN": 7.1, "HISS": 6.76, "r²SCAN": 5.55}, "doubts_on_the_cross_section": "A value over 1.1e-13 cm² passes what s-wave scattering allows at 300 K, so it only shows that the capture is very fast.", "direct_multiphonon_cross_section_at_300_K_cm²": {"HSE06": 1.8e-12, "DD-r²SCAN": 7.9e-13, "HISS": 1.9e-12, "r²SCAN": 1.6e-12}, "its_range_among_the_hybrids_in_decades": 0.4, "in_HSE06": {"coupling_eV_per_u½Å": 0.11, "coupling_taken_at": "P_Al(+1)", "Sommerfeld_factor_at_300_K": 20.0, "coefficient_at_300_K_cm³_per_s": 3.5e-05, "cross_section_cm²": {"150 K": 3.9e-12, "450 K": 1.1e-12}, "its_activation_energy_near_300_K_eV": -0.03}}, "hole_capture": {"reaction": "P_Al(+1) + h⁺ → P_Al(+2)", "centre": "repulsive", "energy_released_eV": {"HSE06": 5.14, "DD-r²SCAN": 6.1, "HISS": 5.82, "r²SCAN": 4.14}, "Marcus's_barrier_eV": {"HSE06": 0.47, "DD-r²SCAN": 0.69, "HISS": 0.5, "r²SCAN": 0.2}, "emitted_light_eV": {"HSE06": 2.34, "DD-r²SCAN": 3.05, "HISS": 2.68, "r²SCAN": 1.6}, "its_width_at_0_K_eV": {"HSE06": 0.78, "DD-r²SCAN": 0.78, "HISS": 0.79, "r²SCAN": 0.75}, "absorbed_light_that_frees_the_carrier_eV": {"DD-r²SCAN": 9.36}, "direct_multiphonon_cross_section_at_300_K_cm²": {"HSE06": "under 1e-24", "DD-r²SCAN": "under 1e-24", "HISS": "under 1e-24", "r²SCAN": 1.2e-23}, "in_HSE06": {"coupling_eV_per_u½Å": 0.0086, "coupling_taken_at": "P_Al(+1)", "Sommerfeld_factor_at_300_K": 0.0013}}, "agreement_between_methods": {"the_level_lies": {"in the gap's upper half": "HSE06, DD-r²SCAN, HISS and r²SCAN"}, "the_lower_barrier_on_the_curves_is": {"the electron's": "HSE06, DD-r²SCAN, HISS and r²SCAN"}, "the_electron's_capture_is": {"inverted": "HSE06, DD-r²SCAN, HISS and r²SCAN"}, "the_hole's_capture_is": {"inverted": "HSE06, DD-r²SCAN, HISS and r²SCAN"}, "range_of_λ_among_the_hybrids_as_percent_of_its_mean": 14}, "atoms_in_HSE06": {"orbital_that_takes_the_carrier": "By Löwdin's projections at x = 0.5 and one k-point, which can make like atoms differ, it has 46% on P1 (mostly s), 10% on O5 (mostly p), 10% on O4 (mostly p) and 10% on O6 (mostly p), and 1% on the half of the atoms that is furthest from the defect.", "bonds_and_near_distances_that_change_most_Å_from_+2_to_+1": ["O6–P1 1.793 → 2.239", "O4–P1 1.793 → 2.239", "O5–P1 1.793 → 2.239", "O4–Al3 1.976 → 1.824", "Al2–O5 1.976 → 1.824", "O6–Al1 1.976 → 1.824"], "columns": "atom | place at x = 0, in Å from the defect's middle | move to x = 1, in Å | moments at x = 0 and 1, in μB | Bader charges likewise", "nearest_atoms": ["P1 | 0.00 0.00 0.00 | 0.00 0.00 0.33 | 0.00 0.42 | 3.73 2.86", "O1 | 0.78 -1.24 0.82 | 0.02 -0.02 0.15 | 0.00 0.05 | -1.64 -1.66", "O2 | 0.69 1.29 0.82 | 0.01 0.03 0.15 | 0.00 0.06 | -1.64 -1.66", "O3 | -1.46 -0.05 0.82 | -0.03 -0.01 0.15 | 0.00 0.05 | -1.64 -1.66", "O4 | -0.68 1.19 -1.16 | -0.07 0.16 -0.14 | 0.00 0.10 | -1.65 -1.62", "O5 | -0.69 -1.18 -1.16 | -0.10 -0.14 -0.14 | 0.00 0.10 | -1.65 -1.62", "O6 | 1.37 -0.01 -1.16 | 0.17 -0.02 -0.14 | 0.00 0.10 | -1.65 -1.62", "Al1 | 2.39 1.41 -2.08 | 0.01 -0.03 -0.01 | 0.00 0.01 | 2.59 2.59", "Al2 | 0.03 -2.77 -2.08 | -0.03 0.01 -0.01 | 0.00 0.01 | 2.59 2.59", "Al3 | -2.42 1.36 -2.08 | 0.03 0.02 -0.01 | 0.00 0.01 | 2.59 2.59"]}, "curves_in_HSE06": {"columns": "x | Q in u½Å | the cell's energy in eV above its own minimum, of P_Al(+2) | of P_Al(+1). Brackets mark a point that the curve leaves out, as one charge's electrons are changing their state there or before it, and a dash one that wasn't obtained.", "points": ["-0.64 | -1.98 | 2.645 | –", "-0.49 | -1.54 | 1.439 | –", "-0.35 | -1.08 | 0.633 | (3.293)", "-0.21 | -0.64 | 0.205 | (2.809)", "0.00 | 0.00 | 0.000 | (2.268)", "0.25 | 0.78 | 0.224 | 1.385", "0.50 | 1.56 | 0.771 | 0.612", "0.75 | 2.34 | 1.520 | 0.149", "1.00 | 3.12 | 2.403 | 0.000", "1.24 | 3.86 | 3.352 | 0.131", "1.52 | 4.72 | 4.561 | 0.593", "1.80 | 5.60 | 5.943 | 1.399", "2.09 | 6.52 | 7.580 | 2.604"]}, "host_crystal": {"primitive_cell_Å": ["-4.7596 0.0000 0.0000", "2.3798 -4.1219 0.0000", "-2.3798 1.3740 4.3321"], "supercell_matrix": [[-2, -3, -1], [0, 2, -1], [3, 0, -1]], "nearest_image_Å": 12.7, "means_over_directions_in_r²SCAN": {"optical_permittivity": 3.1, "static_permittivity": 10.1, "mean_longitudinal_optical_phonon_meV": 108}, "masses_of_one_band_and_valley_in_HSE06": {"electron": {"density_of_states": 0.38, "harmonic_mean": 0.38}, "hole": {"density_of_states": 2.1, "harmonic_mean": 0.9}}}, "notes_on_the_results": {"notes_with_values_in_HSE06_unless_they_name_another_method": ["P_Al(+1) is never the lowest charge (a negative U), by at least 0.38 eV: +2 and 0 are equal at 4.76 eV from the valence band's edge.", "In DD-r²SCAN the carrier changes its orbital on the defect between the minima. The curves keep to one orbital, so barriers beyond that change are less sure."]}, "run_times": ["HSE06 relaxation and search for lower electronic states in our DFT code, 3 runs (190 atoms): 15 to 17 s each on one H200.", "HSE06 in our DFT code: both charges' relaxations, the points of both curves, and the searches for lower electronic states (190 atoms): 119 s on one H200.", "HSE06 relaxation of the perfect supercell, and band edges in the primitive cell, in our DFT code (190 atoms): 22 s on one H200.", "HSE06 electron–phonon couplings with the band edges in our DFT code (190 atoms): 91 s on one H200.", "DD-r²SCAN in our DFT code: both charges' relaxations, the points of both curves, and the searches for lower electronic states (190 atoms): 145 s on one H200.", "DD-r²SCAN relaxation of the perfect supercell, and band edges in the primitive cell, in our DFT code (190 atoms): 14 s on one H200.", "HISS in our DFT code: both charges' relaxations, the points of both curves, and the searches for lower electronic states (190 atoms): 154 s on one H200.", "HISS relaxation of the perfect supercell, and band edges in the primitive cell, in our DFT code (190 atoms): 28 s on one H200.", "r²SCAN in our DFT code: both charges' relaxations, the points of both curves, and the searches for lower electronic states (190 atoms): 314 s on 32 vCPUs (AMD EPYC).", "r²SCAN relaxation of the perfect supercell, and band edges in the primitive cell, in our DFT code (190 atoms): 12 s on 32 vCPUs (AMD EPYC)."]}